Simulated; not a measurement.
{"formula": "ScFeNiSi2", "space_group": "I-4m2", "property": "magnetic moments under pressure", "method": {"name": "r²SCAN, from cells of slightly less and more volume with the shape and atoms relaxed, at 0 K", "program": "dft", "known_error": "In our tests of r²SCAN on three strongly magnetic metals, the net moment's fall with pressure was within 12% of the measured one in two of them, but three times too small in YFe₂, and in 29 crystals whose d ln m/d ln V was 1 or more, another meta-GGA found no magnetic order in half, and typically differed by a factor of two in the rest."}, "notes": ["The remaining notes are on the crystal's structure and ground state.", "r²SCAN puts the magnetic metals Cr, Fe and Co too low in energy beside many of their compounds, so one that has been made can seem unstable, most of all where that element is among its competing phases.", "r²SCAN can give a metal moments that are too large, or that the real one lacks, and can choose the wrong order."], "caution": "Some of these results are doubtful; see the notes after them.", "values": {"log_moment_slope_with_log_volume": 4.63, "hydrostatic_bulk_modulus_GPa": 127}, "structure": {"cell": {"a": 3.836, "c": 9.466}, "sites": [["Sc", "2a", 0, 0, 0], ["Fe", "2c", 0, 0.5, 0.25], ["Ni", "2d", 0, 0.5, 0.75], ["Si", "4e", 0, 0, 0.3752]], "relaxed_in": "r²SCAN", "starting_structure": "a calculated one from the Alexandria database"}, "ground_state": {"method": "r²SCAN", "program": "dft", "energy_above_hull_meV_per_atom": 43, "magnetic_order": "antiferromagnetic"}, "notes_on_the_results": {"notes": ["With 2% less and more volume (steps of 0.02 in ln V), and the shape and atoms relaxed, in the same magnetic order, the pressure changes by +2.54 and −2.52 GPa, which is a bulk modulus of 127 GPa. Each 1% of volume changes a by 0.40% and c by 0.19%.", "The integral of the spin density's size, which is 0.42 μB per atom, changes by −10.79% when squeezed and by +7.74% when stretched, so d ln m/d ln V is 4.63.", "Its elastic constants didn't settle whether the structure is mechanically stable, and these results are for it with its symmetry kept.", "The remaining notes are on the crystal's structure and ground state.", "In its magnetic order, a distortion strains the crystal by up to 0.2%, which is averaged out in the structure that is given."]}, "run_times": {"this_property": ["r²SCAN relaxation in a fixed cell, 8 runs (10 atoms, 672 k-points, spin-polarised): from 37 s (2 steps) to 64 s (3 steps) on 16 vCPUs (AMD EPYC), summing to 6.2 min."]}}